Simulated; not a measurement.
{"formula": "C5H9CdClN2S3", "space_group": "P-1", "property": "relaxed structure and formation energy", "method": {"name": "r²SCAN+rVV10", "program": "dft", "known_error": "On molecular and organic crystals with hydrogen in our tests, none with a Hubbard U, it put 14 formation energies 0.1 eV per atom below their measured enthalpies, and made volumes 5% too small, on average. Its competing phases and elements may have used any of our builds. Put on one zero, their energies agreed within 0.13 meV per atom in nine of ten, but about one magnetic run in fifty ended in another state."}, "notes": ["The hull is built from a list of measured and predicted phases of these elements, in the same method. Most of those were relaxed by a learned potential and then loosely by DFT, which in a few left the potential's cell as it was.", "The formation energy leaves out zero-point energy, which matters with so much hydrogen.", "An organic compound can lie far above the hull and still keep, since its bonds change only over high barriers.", "The groups are judged by their atoms' distances, and leave out bonds to metals.", "A label such as N1 counts that element's sites, in the structure's order.", "Our list of phases has no other structure of this formula, so none was compared.", "The gap in r²SCAN+rVV10 is typically 20 to 30% too narrow, by our tests."], "values": {"formation_energy_eV_per_atom": -0.171, "energy_above_hull_meV_per_atom": 226, "cohesive_energy_eV_per_atom": 4.03, "band_gap_eV": 4.16, "gap_is_direct": true, "least_direct_gap_eV": 4.16, "density_g_per_cm3": 2.06, "volume_Å3_per_atom": 13.13, "magnetic_order": "none", "covalent_groups_of_non_metals_per_formula_unit": {"CNS": 2, "C3H9S": 1}, "dimensions_of_bonding": 2, "is_polar": false, "nearest_neighbours_Å": {"H–C": 1.09, "N–C": 1.17, "C–S": 1.63, "N–Cd": 2.28, "H–Cl": 2.56}, "neighbours": {"N1 and N2": "1 C at 1.17 Å and 1 Cd at 2.28 to 2.30 Å (C–N–Cd 152 to 164°)", "H1, H2, H3, H4, H5, H6, H7, H8 and H9": "1 C at 1.09 Å", "Cd": "2 N at 2.28 and 2.30 Å (92° apart), 2 Cl at 2.62 and 2.64 Å and 2 S at 2.75 and 2.76 Å [CdN₂Cl₂S₂ octahedron, angles 81 to 100°]", "C1 and C4": "1 N at 1.17 Å and 1 S at 1.63 Å (N–C–S 178°)", "C2, C3 and C5": "3 H at 1.09 Å and 1 S at 1.79 Å", "S1 and S3": "1 C at 1.63 Å and 1 Cd at 2.75 to 2.76 Å (C–S–Cd 99 to 104°)", "S2": "3 C at 1.79 Å", "Cl": "1 H at 2.56 Å (bonded to another atom) and 2 Cd at 2.62 and 2.64 Å (Cd–Cl–Cd 95°)"}, "shortest_distances_of_other_pairs_Å": {"Cd–Cd": 3.89}, "lowest_mixture_of_other_formulas": [{"formula": "NH4Cl", "space_group": "P-43m", "share_of_atoms": 0.286, "formation_energy_eV_per_atom": -0.706, "structure_is_from": "the Materials Project"}, {"formula": "(NH4)2S5", "space_group": "P2_1/c", "share_of_atoms": 0.268, "formation_energy_eV_per_atom": -0.3, "structure_is_from": "the Materials Project"}, {"formula": "C", "share_of_atoms": 0.226}, {"formula": "CdS", "space_group": "P6_3mc", "share_of_atoms": 0.095, "formation_energy_eV_per_atom": -0.786, "structure_is_from": "the Materials Project"}, {"formula": "(NH4)2S", "space_group": "Fm-3m", "share_of_atoms": 0.066, "formation_energy_eV_per_atom": -0.377, "structure_is_from": "OQMD"}, {"formula": "CH4", "space_group": "I-43m", "share_of_atoms": 0.059, "formation_energy_eV_per_atom": -0.258, "structure_is_from": "the Materials Project"}], "energy_above_that_mixture_meV_per_atom": 226}, "measured": ["Measured at an unlisted temperature: a = 8.068 Å, b = 8.843 Å, c = 9.098 Å, α = 105.64°, β = 105.18° and γ = 98.56° (Liu, Acta Crystallographica C, 2013; COD 2019198). The relaxed volume is 6.0% smaller. In the measured cell, the relaxed fractional coordinates put every atom but H within 0.19 Å of its measured place, and every H within 0.30 Å. A measured place of H is often rough, above all where it was found with X-rays, which hardly see H and put it too near the atom that it is bonded to.", "Measured: volume 13.96 Å³/atom (293 K, diffraction)."], "structure": {"cell": {"a": 7.897, "b": 8.653, "c": 8.982, "alpha": 107.05, "beta": 106.66, "gamma": 95.46}, "sites": [["N", "2i", 0.0865, 0.4947, 0.3494], ["N", "2i", 0.301, 0.8607, 0.3948], ["H", "2i", 0.0351, 0.7001, 0.0993], ["H", "2i", 0.0066, 0.2213, 0.5969], ["H", "2i", 0.0672, 0.1268, 0.9191], ["H", "2i", 0.1215, 0.062, 0.6414], ["H", "2i", 0.1521, 0.3244, 0.0806], ["H", "2i", 0.2237, 0.2134, 0.5746], ["H", "2i", 0.3792, 0.1011, 0.9008], ["H", "2i", 0.5017, 0.2989, 0.0459], ["H", "2i", 0.5108, 0.2378, 0.8404], ["Cd", "2i", 0.3543, 0.6693, 0.522], ["C", "2i", 0.0253, 0.6223, 0.6885], ["C", "2i", 0.0902, 0.2602, 0.9484], ["C", "2i", 0.1366, 0.1891, 0.6431], ["C", "2i", 0.3179, 0.9674, 0.3412], ["C", "2i", 0.4278, 0.2289, 0.9169], ["S", "2i", 0.1835, 0.7846, 0.7473], ["S", "2i", 0.2406, 0.323, 0.8517], ["S", "2i", 0.3327, 0.1139, 0.263], ["Cl", "2i", 0.4953, 0.4811, 0.6899]], "relaxed_in": "r²SCAN+rVV10", "before_relaxation": {"source": "a measured one from the Crystallography Open Database", "space_group": "P-1", "cell": {"a": 8.068, "b": 8.843, "c": 9.098, "alpha": 105.64, "beta": 105.18, "gamma": 98.56}, "sites": [["N", "2i", 0.0958, 0.4826, 0.3573], ["N", "2i", 0.3133, 0.8471, 0.3859], ["H", "2i", 0.0175, 0.7198, 0.0814], ["H", "2i", 0.0208, 0.214, 0.6153], ["H", "2i", 0.0726, 0.1369, 0.9316], ["H", "2i", 0.1138, 0.0787, 0.652], ["H", "2i", 0.1432, 0.3036, 0.0702], ["H", "2i", 0.2055, 0.2079, 0.5915], ["H", "2i", 0.372, 0.1142, 0.9048], ["H", "2i", 0.4833, 0.2809, 0.0318], ["H", "2i", 0.4951, 0.2335, 0.8566], ["Cd", "2i", 0.3607, 0.6632, 0.5177], ["C", "2i", 0.0235, 0.6251, 0.6802], ["C", "2i", 0.0927, 0.252, 0.9559], ["C", "2i", 0.1325, 0.1897, 0.6561], ["C", "2i", 0.3253, 0.9587, 0.3425], ["C", "2i", 0.4182, 0.2258, 0.9202], ["S", "2i", 0.1964, 0.7769, 0.7376], ["S", "2i", 0.2394, 0.3172, 0.8594], ["S", "2i", 0.3315, 0.1143, 0.2782], ["Cl", "2i", 0.4935, 0.4844, 0.6875]]}}, "notes_on_the_results": {"notes": ["DFT reaches this structure both by itself and after a learned potential has taken the relaxation's first steps. No distortion of lower symmetry was looked for, except any that an order of spins or orbitals brings, so the crystal may be unstable against one.", "Its volume ends 6% smaller than in the measured structure from which it began. The calculation leaves out thermal and zero-point expansion.", "Through its 2 N, 2 S and 2 Cl, Cd shares an edge with 1 Cd. That count leaves out C.", "The strongest bonds, judged by their lengths, form layers and separate C₃H₉S groups, and the shortest contact between those is N–H at 2.49 Å. Between atoms other than H it is S–Cl at 3.22 Å.", "The formation energy is relative to N₂ molecules, H₂ molecules, hcp Cd, graphite, orthorhombic S₈ and Cl₂ molecules.", "The relaxed crystal is itself among the listed phases, and the Materials Project or the COD lists a sample in its space group.", "No moments survive from a start with parallel spins.", "The band gap is direct, at Γ."]}, "run_times": {"relaxation_and_ground_state": ["The learned potential PET-MAD, first guess at the structure, which DFT may not use (42 atoms): 24 s on 4 vCPUs (AMD EPYC).", "r²SCAN+rVV10 single point, 2 runs (42 atoms, spin-polarised): 12 s (16 k-points) and 12 s (18 k-points) on 16 vCPUs (AMD EPYC).", "r²SCAN+rVV10 relaxation, 3 runs (42 atoms): from 22 s (18 k-points, 10 steps) to 28 s (16 k-points, 11 steps) on 16 vCPUs (AMD EPYC), summing to 77 s.", "r²SCAN+rVV10 single point with band energies, 2 runs (42 atoms, 3×3×3 k-mesh): 12 s (bands at 7 k-points) and 22 s (bands at 76 k-points) on 16 vCPUs (AMD EPYC).", "Together these used 38 vCPU-minutes."]}}